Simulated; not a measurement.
{"fragment": "AlHF2", "formula": "AlHF2", "face": "W(110)", "about": "Part of a network of reactions for the thermal atomic layer deposition of W on itself. The slab was cut from the crystal at rev-vdW-DF2's lattice (a = 3.172 Å), and is 6.7 Å thick, with its lowest 50% of atoms held. In rev-vdW-DF2's tests of this slab with Cl, CO and an adatom, a finer k-mesh than the energies' moved an energy of adsorption by up to 0.04 eV (2.1%), a wider cell (where the site was the same) by 0.010 eV (0.5%), and more held layers by 0.02 eV (0.8%), where the percentages are of those energies' mean size.", "method": "Plane-wave PAW DFT. rev-vdW-DF2 made the structures and vibrations, from starts that learned potentials proposed, and r²SCAN+rVV10, optB88-vdW and RPBE are single points on those structures. optB88-vdW is close kin to rev-vdW-DF2, so their agreement shows little, and RPBE has no dispersion, so it binds large fragments too weakly. A star marks what is adsorbed. Each fragment is alone in its cell on a clean face, where a film that grows is crowded and rough. Energies are electronic, with no zero-point energy unless they say so. The slab is W64, with its lowest 32 atoms held, in a cell of 1.14 nm² by 22.5 Å, with a dipole correction. Its k-mesh is 3×3 for structures and 3×3 for energies, which are extrapolated from a Gaussian smearing of 0.2 eV. Each energy had a search for lower electronic states. rev-vdW-DF2's also tested for a magnet, and the other methods have spin only where it found one. Free molecules and solids were relaxed in rev-vdW-DF2 too, in cells and meshes of their own, and each method has one cutoff for them and the slab. Atoms count as bonded within 1.22 times the sum of their covalent radii plus 0.1 Å, and hollows of different stacking aren't told apart. Wavenumbers are with the slab held still, so by the reduced mass the stretch of a bond to one of its atoms is too low, by up to about half where that atom is much the lighter.", "search": "The learned potential PET-MAD relaxed 112 starts, which were made by docking it at random sites. It then tried 64 changes to the lowest. Another learned potential relaxed 144 more starts. DFT relaxed 4 of the proposed structures.", "known_errors": ["Against 9 binding energies of H, O and small molecules on Ru, Rh and Ir, derived from measurements, the mean absolute error was 0.33 eV (29% of the mean size) in rev-vdW-DF2, 0.49 (43%) in r²SCAN+rVV10, 0.33 (29%) in optB88-vdW and 0.29 (25%) in RPBE. In rev-vdW-DF2, all of them were too strong. RPBE's error is mostly that of NH₃ and two alkanes, which it binds too weakly or not at all. In rev-vdW-DF2, 7 differences between them of over 0.2 eV (0.61 on average) were 25% off, and 100% had the right sign. So rev-vdW-DF2 missed our pass mark (0.2 eV and 25%, with differences under 50% off and 85% right in sign). Trends between faces are barely tested. No measured case had a halogen, a precursor or a large ligand, or was on Mo or a compound.", "In all 26 whole reactions that were checked against tabulated enthalpies (of metal halides, carbonyls and RuO₄), all four methods put the way from the gaseous precursor to the film too far uphill, by a mean 1.6 to 1.9 eV a molecule (47% to 57% of the mean size). Their spread doesn't show this error, and how it's shared among the steps is unknown.", "A random 75 early fragments were searched again, about three times as hard and from another seed. In rev-vdW-DF2 that found a state over 0.1 eV lower (3% of a mean formation energy) in 6 of them, by at most 0.8 eV. The larger ones among them had had about 50 to 65 starts on PET-MAD, where later ones have 112."], "first_starts_that_became_something_else_on_PET-MAD": {"AlF2* + H*": 38, "AlF* + F* + H*": 2}, "adsorption_energy_eV": {"reaction": "AlHF2(g) → AlHF2*", "rev-vdW-DF2": -2.49, "r²SCAN+rVV10": -2.92, "optB88-vdW": -2.44, "RPBE": -1.95, "range": "0.97 eV, 40% of their mean size (0.48 eV without RPBE)", "signs": "agree"}, "formation_energy_eV": {"reaction": "Al(solid) + 2 HF(g) → AlHF2* + 0.5 H2(g)", "rev-vdW-DF2": -4.69, "r²SCAN+rVV10": -5.09, "optB88-vdW": -4.94, "RPBE": -4.03, "range": "1.06 eV, 23% of their mean size (0.40 eV without RPBE)", "signs": "agree"}, "desorption": {"about": "Whole, by detailed balance with an ideal gas, assuming that every collision sticks with no barrier, on 15 sites a nm². It may react sooner. The adsorbate's atoms vibrate harmonically on a rigid slab, with imaginary modes and those under 50 cm⁻¹ raised to that, which understates the entropy of what is loosely bound.", "°C": [200, 300, 400], "rev-vdW-DF2_zero_point_change_on_adsorbing_eV": 0.03, "free_energy_of_adsorption_at_10_Pa_eV": {"rev-vdW-DF2": [-1.22, -0.96, -0.71], "r²SCAN+rVV10": [-1.65, -1.4, -1.15], "optB88-vdW": [-1.17, -0.92, -0.67], "RPBE": [-0.68, -0.43, -0.18]}, "log10_rate_constant_per_s": {"rev-vdW-DF2": [-9.0, -4.5, -1.4], "r²SCAN+rVV10": [-13.6, -8.4, -4.7], "optB88-vdW": [-8.5, -4.1, -1.1], "RPBE": [-3.2, 0.2, 2.6], "range": [10.4, 8.6, 7.3], "range_without_RPBE": [5.1, 4.3, 3.6]}}, "in_rev-vdW-DF2": {"bonded": "Al to 3 W; F to 1 W; H to 1 W", "bonds_to_the_slab_Å": {"Al1–W(s)": [2.68, 2.77, 2.95], "F3–W(s)": [2.24], "H4–W(s)": [1.84]}, "own_bonds_Å": {"Al1–F2": 1.66, "Al1–F3": 1.78, "Al1–H4": 1.83}, "bader_charge_e": -0.33, "bader_charges_e": {"Al1": 1.99, "F2": -0.87, "F3": -0.85, "H4": -0.59}, "work_function_eV": {"clean": 5.02, "with_it": 5.53}, "d_band_centre_of_the_bonded_atoms_when_clean_eV": 0.0, "largest_move_of_a_slab_atom_Å": 0.09, "wavenumbers_cm-1": "71 83 117 153 193 223 320 367 552 821 978 1525", "poses_and_their_eV_above_it_on_the_structures_mesh": [["Al to 3 W; F to 1 W; H to 1 W", 0.0], ["Al to 3 W; F to 1 W; H to 2 W", 0.01], ["Al to 3 W; F to 1 W; H to 1 W", 0.05], ["Al to 4 W; F to 1 W; H to 1 W", 0.07]], "structure_Å": "Al1 0.00 0.00 2.29; F2 0.23 -0.57 3.83; F3 0.17 1.77 2.29; H4 -1.75 -0.29 1.84; W(s) 1.37 -0.74 0.00; W(s) 0.47 1.89 0.08; W(s) -1.37 -0.71 0.09"}, "run_times": ["a search for a fragment's poses with the learned potential PET-MAD (68 atoms): 318 s on 16 vCPUs (AMD EPYC).", "relaxations with a learned potential, and not DFT (68 atoms): 30 s on one shared H100.", "rev-vdW-DF2 relaxation of a slab, 5 runs (64 to 68 atoms): 78 to 309 s each on 16 vCPUs (AMD EPYC, Intel Xeon).", "rev-vdW-DF2 single point on a slab, with a search for lower electronic states, 3 runs (64 to 68 atoms): 35 to 407 s each on 16 vCPUs (AMD EPYC).", "r²SCAN+rVV10 single point on a slab, with a search for lower electronic states, 2 runs (64 to 68 atoms): 196 to 254 s each on 16 vCPUs (Intel Xeon).", "optB88-vdW single point on a slab, with a search for lower electronic states, 2 runs (64 to 68 atoms): 75 to 173 s each on 16 vCPUs (AMD EPYC, Intel Xeon).", "RPBE single point on a slab, with a search for lower electronic states, 2 runs (64 to 68 atoms): 36 to 62 s each on 16 vCPUs (AMD EPYC).", "rev-vdW-DF2 force constants of an adsorbate by finite differences in the DFT code (68 atoms): 1,188 s on 16 vCPUs (Intel Xeon)."]}